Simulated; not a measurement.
{"formula": "Ba2Pr2Co4O11", "space_group": "P2/m", "property": "band gap", "method": {"name": "HSE06, without phonons or spin–orbit coupling", "program": "our DFT code", "known_error": "In our tests HSE06 left no gap in two magnets that are measured to have one of about 1 eV or more."}, "notes": ["The calculation keeps the crystal's symmetry, so it could miss a gap that needs orbitals or charges to order, or atoms to pair.", "The remaining notes are on the crystal's structure and ground state.", "Pr is calculated as trivalent, with its 4f electrons held in the core, so their moment and levels are left out. Its PAW file is pslibrary's, regenerated with an added f projector that was set by agreement with VASP.", "r²SCAN+U can choose the wrong magnetic order, or give one to a crystal that really has none.", "With a U, an order of the d orbitals can distort a crystal far more than it really does."], "caution": "Some of these results are doubtful; see the notes after them.", "structure": {"cell": {"a": 7.7, "b": 3.946, "c": 7.895, "beta": 90.15}, "sites": [["Ba", "2m", 0.0002, 0, 0.7514], ["Pr", "2m", 0.4984, 0, 0.7692], ["Co", "2n", 0.2506, 0.5, 0.001], ["Co", "2n", 0.2519, 0.5, 0.4991], ["O", "1b", 0, 0.5, 0], ["O", "1e", 0.5, 0.5, 0], ["O", "1f", 0, 0.5, 0.5], ["O", "2m", 0.2671, 0, 0.9998], ["O", "2m", 0.3002, 0, 0.5009], ["O", "2n", 0.2917, 0.5, 0.7271], ["O", "2n", 0.2965, 0.5, 0.2736]], "relaxed_in": "r²SCAN+U (U = 2.3 eV on Co)", "starting_structure": "a calculated one from the Open Quantum Materials Database"}, "values": {"band_gap_eV": 0.0, "sizes_of_the_largest_moments_within_atomic_spheres_μB": {"Co": 3.01, "O": 0.24}}, "ground_state": {"method": "r²SCAN+U", "program": "our DFT code", "energy_above_hull_meV_per_atom": 15, "band_gap_eV": 0.0, "magnetic_order_without_4f_moments": "antiferromagnetic"}, "notes_on_the_results": {"notes": ["The moments change markedly in HSE06: one on Co is 3.01 μB, against 2.20 μB in r²SCAN+U.", "The remaining notes are on the crystal's structure and ground state.", "The crystal's structure is within 0.1 Å of space group Pmmm.", "The crystal's relaxation began in space group Pmmm with 19 atoms in the primitive cell, and didn't keep that symmetry.", "Another structure of this formula, one from the Materials Project in space group I4/mmm, lies 9 meV per atom below the crystal.", "The crystal comes out as a metal with its U, which suits insulators: a U favours moments, and an order of charges or orbitals that would open a gap can be missed."]}, "run_times": {"this_property": ["Our DFT code, HSE06 single point with band energies, 2 runs (38 atoms, 32 k-points, bands at 10 k-points, spin-polarised): 4.1 to 6.2 h each on 32 vCPUs (AMD EPYC).", "Our DFT code, PBEsol+U single point, with its SCF unconverged (38 atoms, 6 k-points, spin-polarised): 2.9 min on 4 vCPUs (AMD EPYC).", "Our DFT code, PBEsol+U single point, 2 runs (38 atoms, 6 k-points, spin-polarised): 76 s to 7.4 min each on 4 vCPUs (AMD EPYC).", "Our DFT code, PBEsol+U search for the lowest filling of the orbitals (38 atoms, 6 k-points, spin-polarised, light settings): 7.7 min on 4 vCPUs (AMD EPYC).", "Together these used 333 vCPU-hours."]}}